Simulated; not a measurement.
{"formula": "Bi2MgTe4", "space_group": "R-3m", "property": "dielectric response", "method": {"name": "r²SCAN perturbation theory for the field, and r²SCAN+rVV10 finite displacements for the vibrations, at 0 K", "program": "dft", "known_error": "In our tests of r²SCAN on salts of Pb or Bi, without spin–orbit coupling, the static permittivity was typically 17% from the measured one and up to 68% (12 crystals), and the electronic permittivity was typically 26% too low where it was over 10 (6 crystals)."}, "notes": ["The indices and the reflectance, at normal incidence, hold well below the gap and above the vibrations, and the polarisability is by Clausius and Mossotti's relation. A single permittivity is a mean over directions, and the single index and the reflectance follow from the mean electronic permittivity. The principal indices are listed lowest first, and the birefringence is their spread.", "Tensors have x along a and y in the plane of a and b, and a Born tensor is that of the atom at its site's listed position, with a row for each direction of the field. An element's sites are numbered in the structure's order.", "The listed frequencies are harmonic, at Γ and transverse, with each degenerate set given once. Stability away from Γ wasn't calculated.", "The remaining notes are on the crystal's structure and ground state.", "The ground state's two gaps alone don't show whether spin–orbit coupling has inverted the bands.", "Without spin–orbit coupling, the gap in r²SCAN+rVV10 of a compound of Pb, Bi or Po can be far wider than the real one, as it is in PbTe and Bi₂Te₃.", "With spin–orbit coupling a gap in r²SCAN+rVV10 is usually too narrow, unless the bands are inverted, so it needn't be nearer the real one than the gap without."], "caution": "Some of these results are doubtful; see the notes after them.", "values": {"static_permittivity": 48.5, "electronic_permittivity": 15.9, "ionic_permittivity": 32.6, "refractive_index": 3.99, "principal_refractive_indices": [3.639, 4.152, 4.152], "birefringence": 0.512, "reflectance_below_the_gap": 0.359, "electronic_polarisability_Å3_per_formula_unit": 45.3, "static_permittivity_tensor": [[62.4, 0, 0], [0, 62.4, 0], [0, 0, 20.7]], "electronic_permittivity_tensor": [[17.2, 0, 0], [0, 17.2, 0], [0, 0, 13.2]], "born_charges_e": [{"site": "Bi", "mean": 4.84, "tensor": [[6.03, 0, 0], [0, 6.03, 0], [0, 0, 2.44]]}, {"site": "Mg", "mean": 3.73, "tensor": [[3.72, 0, 0], [0, 3.72, 0], [0, 0, 3.73]]}, {"site": "Te1", "mean": -2.52, "tensor": [[-3.37, 0, 0], [0, -3.37, 0], [0, 0, -0.81]]}, {"site": "Te2", "mean": -4.18, "tensor": [[-4.52, 0, 0], [0, -4.52, 0], [0, 0, -3.5]]}], "infrared_active_frequencies_cm-1": [55, 88, 100, 142, 171, 215], "permittivity_that_each_adds": [20.9, 1.01, 6.57, 0.63, 2.59, 0.85], "other_optical_frequencies_cm-1": [28, 46, 69, 111, 119, 152], "highest_polar_longitudinal_frequency_cm-1": 237}, "structure": {"cell": {"a": 4.347, "c": 41.814}, "sites": [["Bi", "6c", 0, 0, 0.4224], ["Mg", "3a", 0, 0, 0], ["Te", "6c", 0, 0, 0.1301], ["Te", "6c", 0, 0, 0.2947]], "relaxed_in": "r²SCAN+rVV10", "starting_structure": "a calculated one, made by putting other elements into a structure from the Materials Project or the Crystallography Open Database and relaxing it with the learned potential PET-OMat"}, "ground_state": {"method": "r²SCAN+rVV10", "program": "dft", "energy_above_hull_meV_per_atom": 9, "magnetic_order": "none"}, "notes_on_the_results": {"notes": ["The least direct gap is only 1.03 eV in r²SCAN+rVV10, whose gaps are usually too narrow, and spin–orbit coupling is left out, so the electronic permittivity and the figures that follow from it may be far off.", "Of the 32.6 that the ions add to the mean permittivity, 20.9 comes from the vibration at 55 cm⁻¹ (kinetic energy 60% Te and 37% Bi) and 6.57 from that at 100 cm⁻¹ (76% Te and 17% Bi). The polar vibrations' mean frequency, weighted by what each adds and taken over inverse squares, is 64 cm⁻¹.", "The lowest optical vibration's kinetic energy is 66% Bi and 34% Te, and the highest one's 93% Mg.", "Spin–orbit coupling more than halves the gap in r²SCAN+rVV10, so these values, which leave it out, may be far off.", "The structure's symmetry forbids piezoelectricity."]}, "run_times": {"this_property": ["r²SCAN+rVV10 finite-difference Γ-point phonons with their ground state (7 atoms, 98 k-points): 24 s on 16 vCPUs (AMD EPYC).", "r²SCAN DFPT permittivity and Born charges with their ground state (7 atoms, 98 k-points, 392-point k-mesh for the density and further k-points of its own for the field's response): 47 s on 16 vCPUs (AMD EPYC).", "Together these used 19 vCPU-minutes."]}}